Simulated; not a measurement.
{"formula": "BeO", "space_group": "P6_3mc", "property": "the electronic and static permittivities, Born charges and optical vibrations at Γ", "method": {"name": "the dielectric response, starting from the crystal as relaxed in r²SCAN", "program": "our DFT code", "run_in": "r²SCAN", "as_run": ["Our DFT code calculated the response to a field and the vibrations at Γ by perturbation theory in r²SCAN, for the relaxed crystal."], "by_quantity": ["birefringence: r²SCAN, of the electrons alone, at long wavelengths; in size", "refractive index: r²SCAN, of the electrons alone, at long wavelengths"], "in_general": "Perturbation theory gives the electronic permittivity and, except in most magnets, the Born charges. Where it can't take the ground state's functional, another stands in. Harmonic vibrations give the ions' part. Against measurements, r²SCAN's electronic permittivity was typically 5% off (HSE06's 2%), at worst 31% high or 66% low, and the top frequency 3%. Across 120 crystals, r²SCAN's static permittivity was typically 4% off below 20, and 21% above. Our DFT code gives the electrons' response and force constants. A repeat uses VASP. Our own scripts take slopes where runs give only forces or Berry phases, impose symmetry and sum rules, find the modes, and apply Gonze and Lee's formulas."}, "notes": ["Our DFT code calculated the response to a field and the vibrations at Γ by perturbation theory in r²SCAN, for the relaxed crystal."], "structure": {"cell": {"a": 2.69, "c": 4.37}, "sites": [["Be", "2b", "1/3", "2/3", 0], ["O", "2b", "1/3", "2/3", 0.3777]], "relaxed_in": "r²SCAN", "starting_structure": "a measured one from the Crystallography Open Database"}, "values": {"electronic_permittivity": 2.95, "static_permittivity": 6.9, "refractive_index": 1.717, "birefringence": 0.016, "lowest_optical_vibration_at_Γ_in_cm⁻¹": 340, "highest_vibration_at_Γ_without_the_longitudinal_shift_in_cm⁻¹": 897, "highest_vibration_at_Γ_with_the_longitudinal_shift_in_cm⁻¹": 1112}, "notes_on_the_results": {"notes": ["Electronic permittivity ε∞, with the ions held: 2.93 in the plane of a and b and 2.98 along c, with a mean of 2.95. Well below the gap and above the vibrations, the mean gives a refractive index of 1.717, and the birefringence is 0.016, with the higher index for a field along c.", "Born charges in e, as means over directions: Be +1.83, O −1.83. For a shift and a field along c they are +1.87 and −1.87.", "Static permittivity, with the ions free and the cell held: 6.69 in the plane of a and b and 7.47 along c, with a mean of 6.95. Of the 4.00 that the ions add to the mean, 2.50 comes from the vibration at 736 cm⁻¹ (kinetic energy 64% Be and 36% O) and 1.50 from that at 695 cm⁻¹ (64% Be and 36% O). The polar vibrations' mean frequency, weighted by what each adds and taken over inverse squares, is 720 cm⁻¹.", "Optical vibrations at Γ, without the longitudinal shift, in cm⁻¹: 340 (×2), 695*, 695 (×2), 723, 736* (×2), 897. Those marked * are infrared-active. The lowest one's kinetic energy is 67% O and 33% Be, and the highest one's 93% Be. With the field that a long polar wave brings, the highest frequency in any direction is 1112 cm⁻¹, and that vibration's kinetic energy is 64% Be and 36% O."]}, "run_times": {"this_calculation": ["Our DFT code, r²SCAN DFPT Γ-point phonons, permittivity and Born charges with their ground state (4 atoms, 486 k-points): 10 s on 4 vCPUs (Intel Xeon)."]}}